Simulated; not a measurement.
{"series": "recombinative desorption, as the site changes (reaction: CH₃* + H* → CH₄(g); crystal: InAs; face: (110); cover of the other sites: none)", "what_changes": "the site", "about": "These values are gathered from the members' own records, and the series may have further members that aren't given here. A pair of members is compared in the methods that have both. The methods disagree on it if two put it in opposite orders, each by more than any stated margin, and it's otherwise too close to tell if one is within that margin. Signs are counted likewise. A percentage is null where the mean size is within the margin. Agreement between methods doesn't show that they're right.", "quantities": [{"quantity": "the barrier from the lowest earlier minimum on the surface to the saddle, in eV", "methods_and_checks": ["Plane-wave PAW DFT on slabs in the DFT code, with no zero-point terms. A learned potential proposed the structures, r²SCAN+rVV10 converged them, and any other method is a single point on those. This sort of step missed our check against measurements. Against 6 measured barriers to the desorption of H₂ from Si, Ge and diamond, and of HCl and HBr from Ge, with zero-point terms added and the lowest of our mechanisms for each, r²SCAN+rVV10 was off by 0.33 eV on average (15% of their mean size), and too high in 4. On the same structures the error was 0.34 eV (15%) in HSE06-D3(BJ), 0.43 eV (19%) in rev-vdW-DF2, 0.49 eV (21%) in RPBE. Of 8 differences over 0.3 eV between those cases, r²SCAN+rVV10 had the right sign in 8, and was off by 0.63 eV (39%) on average. Most of the references rest on desorption peaks with an assumed prefactor, and are uncertain by about 15%. The largest misses, on diamond, are each for one mechanism. RPBE has no dispersion term, so can put a state that dispersion binds, as it does a large adsorbed molecule, far too high. The methods' agreement is therefore also counted without it."], "members": [{"member": "at two bonded surface atoms (In–CH₃ and As–H)", "r²SCAN+rVV10": 1.5, "HSE06-D3(BJ)": 1.6, "rev-vdW-DF2": 1.42, "RPBE": 1.46, "ωB97M-V": 1.8}, {"member": "at two top atoms that face each other across a trough (In–CH₃ and As–H)", "r²SCAN+rVV10": 0.9, "HSE06-D3(BJ)": 0.98, "rev-vdW-DF2": 0.87, "RPBE": 1.01, "ωB97M-V": 1.26}], "agreement": {"margin": 0.03, "all methods but RPBE": {"on_each_member's_sign": {"agree": 2, "disagree": 0}, "on_each_pair's_order": {"agree": 1, "disagree": 0}}, "all methods": {"on_each_member's_sign": {"agree": 2, "disagree": 0}, "on_each_pair's_order": {"agree": 1, "disagree": 0}}, "HSE06-D3(BJ) against r²SCAN+rVV10": {"on_each_member's_sign": {"agree": 2, "disagree": 0}, "on_each_pair's_order": {"agree": 1, "disagree": 0}, "mean_difference": 0.09, "mean_absolute_difference_as_percent_of_the_mean_size": 7.5, "mean_absolute_difference_in_changes_between_members_as_percent_of_their_mean_size": 3.3}, "rev-vdW-DF2 against r²SCAN+rVV10": {"on_each_member's_sign": {"agree": 2, "disagree": 0}, "on_each_pair's_order": {"agree": 1, "disagree": 0}, "mean_difference": -0.055, "mean_absolute_difference_as_percent_of_the_mean_size": 4.6, "mean_absolute_difference_in_changes_between_members_as_percent_of_their_mean_size": 8.3}, "ωB97M-V against r²SCAN+rVV10": {"on_each_member's_sign": {"agree": 2, "disagree": 0}, "on_each_pair's_order": {"agree": 1, "disagree": 0}, "mean_difference": 0.33, "mean_absolute_difference_as_percent_of_the_mean_size": 27.5, "mean_absolute_difference_in_changes_between_members_as_percent_of_their_mean_size": 10.0}, "RPBE against r²SCAN+rVV10": {"on_each_member's_sign": {"agree": 2, "disagree": 0}, "on_each_pair's_order": {"agree": 1, "disagree": 0}, "mean_difference": 0.035, "mean_absolute_difference_as_percent_of_the_mean_size": 6.3, "mean_absolute_difference_in_changes_between_members_as_percent_of_their_mean_size": 25.0}}}, {"quantity": "the largest rise on the whole way from the reactants to the products, any desorption included, in eV", "methods_and_checks": ["Plane-wave PAW DFT on slabs in the DFT code, with no zero-point terms. A learned potential proposed the structures, r²SCAN+rVV10 converged them, and any other method is a single point on those. This sort of step missed our check against measurements. Against 6 measured barriers to the desorption of H₂ from Si, Ge and diamond, and of HCl and HBr from Ge, with zero-point terms added and the lowest of our mechanisms for each, r²SCAN+rVV10 was off by 0.33 eV on average (15% of their mean size), and too high in 4. On the same structures the error was 0.34 eV (15%) in HSE06-D3(BJ), 0.43 eV (19%) in rev-vdW-DF2, 0.49 eV (21%) in RPBE. Of 8 differences over 0.3 eV between those cases, r²SCAN+rVV10 had the right sign in 8, and was off by 0.63 eV (39%) on average. Most of the references rest on desorption peaks with an assumed prefactor, and are uncertain by about 15%. The largest misses, on diamond, are each for one mechanism. RPBE has no dispersion term, so can put a state that dispersion binds, as it does a large adsorbed molecule, far too high. The methods' agreement is therefore also counted without it."], "members": [{"member": "at two bonded surface atoms (In–CH₃ and As–H)", "r²SCAN+rVV10": 1.5, "HSE06-D3(BJ)": 1.6, "rev-vdW-DF2": 1.42, "RPBE": 1.46, "ωB97M-V": 1.8}, {"member": "at two top atoms that face each other across a trough (In–CH₃ and As–H)", "r²SCAN+rVV10": 0.9, "HSE06-D3(BJ)": 0.98, "rev-vdW-DF2": 0.87, "RPBE": 1.01, "ωB97M-V": 1.26}], "agreement": {"margin": 0.03, "all methods but RPBE": {"on_each_member's_sign": {"agree": 2, "disagree": 0}, "on_each_pair's_order": {"agree": 1, "disagree": 0}}, "all methods": {"on_each_member's_sign": {"agree": 2, "disagree": 0}, "on_each_pair's_order": {"agree": 1, "disagree": 0}}, "HSE06-D3(BJ) against r²SCAN+rVV10": {"on_each_member's_sign": {"agree": 2, "disagree": 0}, "on_each_pair's_order": {"agree": 1, "disagree": 0}, "mean_difference": 0.09, "mean_absolute_difference_as_percent_of_the_mean_size": 7.5, "mean_absolute_difference_in_changes_between_members_as_percent_of_their_mean_size": 3.3}, "rev-vdW-DF2 against r²SCAN+rVV10": {"on_each_member's_sign": {"agree": 2, "disagree": 0}, "on_each_pair's_order": {"agree": 1, "disagree": 0}, "mean_difference": -0.055, "mean_absolute_difference_as_percent_of_the_mean_size": 4.6, "mean_absolute_difference_in_changes_between_members_as_percent_of_their_mean_size": 8.3}, "ωB97M-V against r²SCAN+rVV10": {"on_each_member's_sign": {"agree": 2, "disagree": 0}, "on_each_pair's_order": {"agree": 1, "disagree": 0}, "mean_difference": 0.33, "mean_absolute_difference_as_percent_of_the_mean_size": 27.5, "mean_absolute_difference_in_changes_between_members_as_percent_of_their_mean_size": 10.0}, "RPBE against r²SCAN+rVV10": {"on_each_member's_sign": {"agree": 2, "disagree": 0}, "on_each_pair's_order": {"agree": 1, "disagree": 0}, "mean_difference": 0.035, "mean_absolute_difference_as_percent_of_the_mean_size": 6.3, "mean_absolute_difference_in_changes_between_members_as_percent_of_their_mean_size": 25.0}}}, {"quantity": "the reaction energy, in eV", "methods_and_checks": ["Plane-wave PAW DFT on slabs in the DFT code, with no zero-point terms. A learned potential proposed the structures, r²SCAN+rVV10 converged them, and any other method is a single point on those. This sort of step missed our check against measurements. Against 6 measured barriers to the desorption of H₂ from Si, Ge and diamond, and of HCl and HBr from Ge, with zero-point terms added and the lowest of our mechanisms for each, r²SCAN+rVV10 was off by 0.33 eV on average (15% of their mean size), and too high in 4. On the same structures the error was 0.34 eV (15%) in HSE06-D3(BJ), 0.43 eV (19%) in rev-vdW-DF2, 0.49 eV (21%) in RPBE. Of 8 differences over 0.3 eV between those cases, r²SCAN+rVV10 had the right sign in 8, and was off by 0.63 eV (39%) on average. Most of the references rest on desorption peaks with an assumed prefactor, and are uncertain by about 15%. The largest misses, on diamond, are each for one mechanism. RPBE has no dispersion term, so can put a state that dispersion binds, as it does a large adsorbed molecule, far too high. The methods' agreement is therefore also counted without it."], "members": [{"member": "at two bonded surface atoms (In–CH₃ and As–H)", "r²SCAN+rVV10": -0.44, "HSE06-D3(BJ)": -0.37, "rev-vdW-DF2": -0.53, "RPBE": -0.88, "ωB97M-V": -0.34}, {"member": "at two top atoms that face each other across a trough (In–CH₃ and As–H)", "r²SCAN+rVV10": -0.81, "HSE06-D3(BJ)": -0.77, "rev-vdW-DF2": -0.86, "RPBE": -1.21, "ωB97M-V": -0.77}], "agreement": {"margin": 0.03, "all methods but RPBE": {"on_each_member's_sign": {"agree": 2, "disagree": 0}, "on_each_pair's_order": {"agree": 1, "disagree": 0}}, "all methods": {"on_each_member's_sign": {"agree": 2, "disagree": 0}, "on_each_pair's_order": {"agree": 1, "disagree": 0}}, "HSE06-D3(BJ) against r²SCAN+rVV10": {"on_each_member's_sign": {"agree": 2, "disagree": 0}, "on_each_pair's_order": {"agree": 1, "disagree": 0}, "mean_difference": 0.055, "mean_absolute_difference_as_percent_of_the_mean_size": 8.8, "mean_absolute_difference_in_changes_between_members_as_percent_of_their_mean_size": 8.1}, "rev-vdW-DF2 against r²SCAN+rVV10": {"on_each_member's_sign": {"agree": 2, "disagree": 0}, "on_each_pair's_order": {"agree": 1, "disagree": 0}, "mean_difference": -0.07, "mean_absolute_difference_as_percent_of_the_mean_size": 11.2, "mean_absolute_difference_in_changes_between_members_as_percent_of_their_mean_size": 10.8}, "ωB97M-V against r²SCAN+rVV10": {"on_each_member's_sign": {"agree": 2, "disagree": 0}, "on_each_pair's_order": {"agree": 1, "disagree": 0}, "mean_difference": 0.07, "mean_absolute_difference_as_percent_of_the_mean_size": 11.2, "mean_absolute_difference_in_changes_between_members_as_percent_of_their_mean_size": 16.2}, "RPBE against r²SCAN+rVV10": {"on_each_member's_sign": {"agree": 2, "disagree": 0}, "on_each_pair's_order": {"agree": 1, "disagree": 0}, "mean_difference": -0.42, "mean_absolute_difference_as_percent_of_the_mean_size": 67.2, "mean_absolute_difference_in_changes_between_members_as_percent_of_their_mean_size": 10.8}}}]}